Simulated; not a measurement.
{"formula": "BaCu2ZrS4", "space_group": "I222", "property": "infrared spectrum", "method": {"name": "r²SCAN, from the harmonic vibrations at Γ and the Born charges", "program": "dft", "known_error": "In our tests of r²SCAN on 200 measured infrared and Raman lines of 41 crystals, half of the frequencies were within 1.6% and nine in ten within 7%, soft ones worst, but no intensity was compared with a measurement."}, "notes": ["By symmetry, the optical modes are 4A, seen in Raman spectra alone; and 5B1 + 6B2 + 6B3, seen in both Raman and infrared spectra.", "Only a few kinds of bond are examined in naming a mode's motion, so it may also stretch others.", "The lines are at their harmonic, transverse frequencies. Stability away from Γ wasn't calculated. Intensities are areas, averaged over directions and for a mole of the formula as it's written. A relative one has the largest as 100, and is null where symmetry forbids the line. Brackets give the direction of the field that is absorbed. Only the main shares of the kinetic energy are given.", "The remaining notes are on the crystal's structure and ground state.", "r²SCAN puts Cu's and Ag's filled d levels too high, so such a compound's gap is typically 0.6 to 1.1 eV too narrow, and can close."], "caution": "Some of these results are doubtful; see the notes after them.", "structure": {"cell": {"a": 6.176, "b": 7.505, "c": 8.335}, "sites": [["Ba", "2a", 0, 0, 0], ["Cu", "4j", 0, 0.5, 0.1497], ["Zr", "2c", 0, 0, 0.5], ["S", "8k", 0.2252, 0.1794, 0.3236]], "relaxed_in": "r²SCAN", "starting_structure": "a calculated one from the Alexandria database"}, "values": {"infrared_active_lines": 17, "strongest_line_cm-1": 345, "its_intensity_km_per_mol": 590, "total_intensity_km_per_mol": 2185, "highest_polar_longitudinal_frequency_cm-1": 388, "lines": [{"frequency_cm-1": 29, "symmetry": "B3 (∥ a)", "relative_intensity": 2, "raman_active": true, "kinetic_energy": "Cu 90%"}, {"frequency_cm-1": 38, "symmetry": "B2 (∥ b)", "relative_intensity": 6, "raman_active": true, "kinetic_energy": "Cu 75%"}, {"frequency_cm-1": 51, "symmetry": "B3 (∥ a)", "relative_intensity": 3, "raman_active": true, "kinetic_energy": "Ba 60%, S 21%"}, {"frequency_cm-1": 58, "symmetry": "B1 (∥ c)", "relative_intensity": 0, "raman_active": true, "kinetic_energy": "Cu 72%, Ba 16%"}, {"frequency_cm-1": 74, "symmetry": "B2 (∥ b)", "relative_intensity": 7, "raman_active": true, "kinetic_energy": "Ba 62%, Cu 21%"}, {"frequency_cm-1": 111, "symmetry": "B1 (∥ c)", "relative_intensity": 19, "raman_active": true, "kinetic_energy": "Ba 53%, Zr 26%, S 20%"}, {"frequency_cm-1": 115, "symmetry": "B2 (∥ b)", "relative_intensity": 0, "raman_active": true, "kinetic_energy": "Zr 34%, Cu 33%, S 32%"}, {"frequency_cm-1": 134, "symmetry": "B3 (∥ a)", "relative_intensity": 2, "raman_active": true, "kinetic_energy": "Zr 48%, S 26%, Cu 26%"}, {"frequency_cm-1": 141, "symmetry": "A", "relative_intensity": null, "raman_active": true, "kinetic_energy": "Cu 94%"}, {"frequency_cm-1": 142, "symmetry": "B3 (∥ a)", "relative_intensity": 12, "raman_active": true, "kinetic_energy": "S 89%"}, {"frequency_cm-1": 157, "symmetry": "B2 (∥ b)", "relative_intensity": 12, "raman_active": true, "kinetic_energy": "S 87%"}, {"frequency_cm-1": 163, "symmetry": "A", "relative_intensity": null, "raman_active": true, "kinetic_energy": "S 95%"}, {"frequency_cm-1": 180, "symmetry": "B1 (∥ c)", "relative_intensity": 27, "raman_active": true, "kinetic_energy": "S 80%, Zr 18%"}, {"frequency_cm-1": 284, "symmetry": "A", "relative_intensity": null, "raman_active": true, "kinetic_energy": "S 99%", "motion": "stretches Cu–S"}, {"frequency_cm-1": 299, "symmetry": "B1 (∥ c)", "relative_intensity": 7, "raman_active": true, "kinetic_energy": "S 98%", "motion": "stretches Cu–S"}, {"frequency_cm-1": 345, "symmetry": "B3 (∥ a)", "relative_intensity": 100, "raman_active": true, "kinetic_energy": "S 63%, Zr 19%, Cu 18%", "motion": "stretches Cu–S"}, {"frequency_cm-1": 348, "symmetry": "A", "relative_intensity": null, "raman_active": true, "kinetic_energy": "S 100%"}, {"frequency_cm-1": 349, "symmetry": "B2 (∥ b)", "relative_intensity": 76, "raman_active": true, "kinetic_energy": "S 61%, Zr 25%"}, {"frequency_cm-1": 358, "symmetry": "B1 (∥ c)", "relative_intensity": 80, "raman_active": true, "kinetic_energy": "S 69%, Zr 31%"}, {"frequency_cm-1": 362, "symmetry": "B2 (∥ b)", "relative_intensity": 4, "raman_active": true, "kinetic_energy": "S 66%, Cu 28%", "motion": "stretches Cu–S"}, {"frequency_cm-1": 365, "symmetry": "B3 (∥ a)", "relative_intensity": 15, "raman_active": true, "kinetic_energy": "S 67%, Cu 25%", "motion": "stretches Cu–S"}]}, "ground_state": {"method": "r²SCAN", "program": "dft", "energy_above_hull_meV_per_atom": 93, "magnetic_order": "none"}, "notes_on_the_results": {"notes": ["The second strongest line, at 358 cm⁻¹, is 80% as strong as the strongest, so a small error could make them change places.", "The Born charges, as means over directions and each element's atoms, are 2.79 for Ba, 0.56 for Cu, 3.66 for Zr and −1.89 for S. A line's dipole needn't follow from the mean Born charges, since their principal values run from 2.12 to 3.22 for Ba, from 2.54 to 4.59 for Zr and from −2.95 to −1.10 for S."]}, "run_times": {"this_property": ["r²SCAN DFPT Γ-point phonons, permittivity and Born charges with their ground state (8 atoms, 96 k-points, further k-points of its own for the field's response): 41 s on 16 vCPUs (Intel Xeon).", "r²SCAN DFPT Γ-point phonons with their ground state (8 atoms, 320 k-points): 2.1 min on 16 vCPUs (Intel Xeon).", "Together these used 45 vCPU-minutes."]}}